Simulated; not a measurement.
{"subject": "Diffusion of one Mo adatom on Cu(111) with Bi in a quarter of its top layer", "series": ["Adatoms on Cu(111) with Bi in a quarter of its top layer, in which the adatom changes", "Mo adatoms on Cu(111), with a solute in a quarter of its top layer, in which the solute changes"], "substrate": "The cell has Bi₄Cu₆₀ and one adatom, in 10.07 × 10.07 Å at 60°, and is 21.7 Å high. It was cut from the fcc crystal (a = 3.561 Å in r²SCAN+rVV10), with close-packed rows along x, and its lowest 32 atoms are held. The added element's arrangement is a chosen model, p(2×2), and wasn't compared with others, such as mixed, clustered or misfitted ones. The clean slab was relaxed in each semilocal method, also from one random shake, which found nothing lower by over 0.02 eV. No other reconstruction was tried, whatever the real face does.", "method": {"r²SCAN+rVV10": "Plane-wave PAW in our DFT code, with a cutoff of 450 eV (the middle of a smooth one), 3 × 3 k-points centred on Γ, Gaussian smearing of 0.15 eV extrapolated to zero, and a dipole correction. Spin is collinear, with a free moment. Each site and saddle is converged to 0.03 eV/Å on DFT's own forces, and each saddle's DFT curvature along its path is negative or nearly zero, unless a doubt says otherwise. Forces had an SCF tolerance of 1e-6 eV an atom, which is looser than the default. Each energy had the default, and the program's search for lower electronic states.", "PBEsol": "Converged in the same way at its own lattice constant (+0.1%), with a cutoff of 420 eV. Its points began at r²SCAN+rVV10's, and it had no search of its own for other sites or paths.", "RPBE": "Converged in the same way at its own lattice constant (+3.2%), with a cutoff of 420 eV. Its points began at r²SCAN+rVV10's, and it had no search of its own for other sites or paths.", "search": "The learned potential PET-MAD-S v1.6.0 and then PET-OMat-S v1.0.0, corrected to this case's 33 r²SCAN+rVV10 points, proposed the structures. From 10 unlike places it found 2 sites and traced 1 path between sites, and 5 exchanges with one surface atom, of which DFT followed the lowest if it came within about 0.6 eV of the hops. Every energy here is DFT's, but which sites a saddle joins, and the stability of each point in other directions, rest on that corrected potential.", "left_out": "The energies have no zero-point or thermal part, and no spin–orbit coupling. The cell is neutral, and the surface has no defects but those named."}, "known_errors": ["No measurement on a strained, capped, alloyed or partly covered metal was compared. Against 87 measured barriers on flat faces, mostly of metals, r²SCAN+rVV10's median error is 26% (0.08 eV), more often too high than too low, which misses our mark of 20%. Between cases that share an adatom or a substrate and differ by over 0.1 eV, it has the right order in 169 of 186 pairs, with a mean error of 47% of the mean difference. The measurements have errors too, and those of different laboratories sometimes differ severalfold. On the 67 that all three have, the median errors are 25% in r²SCAN+rVV10, 26% in PBEsol and 19% in RPBE.", "Against 26 measured adsorption energies of metal atoms, nearly all on metals, r²SCAN+rVV10's median error is 26% (0.53 eV; always guessing the measured median gives 15%), and it binds too strongly in 21. That misses our mark of 10%.", "A harder search from other starts, begun on another potential, was made for 24 random cases of this sort. It changed none of 31 barriers by over 0.03 eV, and 2 more had a value in only one of the searches. Rearranged structures are only met by chance, and it met one over 0.1 eV below the usual search's lowest in 1 of those cases. In one its lowest site was 1.6 eV (20%) higher.", "In 15 random cases on flat metals, two more layers with a finer k-mesh and more vacuum changed barriers by a mean of 0.01 eV (2% of their mean size) and at most 0.03 eV, and adsorption energies by a mean of 0.04 eV (1% or less of their mean size) and at most 0.14 eV. In 1 case the larger cell gave no barrier. In one more the two cells' lowest sites were unlike structures, 2.8 eV apart.", "In 11 random cases on flat metals, a wider cell changed barriers by a mean of 0.01 eV (3% of their mean size) and at most 0.07 eV, and adsorption energies by a mean of 0.04 eV (1% of their mean size) and at most 0.11 eV. In one more the two cells' lowest sites were unlike structures, 1.1 eV apart."], "meanings": "An adsorption energy is from the clean slab and the free atom, and is negative where the atom binds. A barrier for hopping is the highest saddle on the lowest route that was found from the adatom's lowest site to a copy of it, less that site's energy. A structure counts as rearranged, and not as a site, if an atom of the slab has left its place, or if the adatom lies over 2 Å below where it would touch the slab from above (by covalent radii). In an exchange the adatom takes a surface atom's place, and that atom becomes the adatom. Its barrier also counts from the lowest site.", "doubts": ["Some of these results are doubtful; see the notes after them."], "energies_eV": {"barrier for hopping, in the easiest direction": {"r²SCAN+rVV10": 0.438, "PBEsol": 0.624, "RPBE": 0.467}, "barrier for exchange with a surface atom": {"r²SCAN+rVV10": 0.839, "PBEsol": 0.913, "RPBE": 0.689}, "adsorption energy": {"r²SCAN+rVV10": -2.54, "PBEsol": -3.292, "RPBE": -2.198}, "energy after an exchange, from the adatom's lowest site": {"r²SCAN+rVV10": -1.421}, "adsorption energy in the rearranged structure": {"r²SCAN+rVV10": -4.277}}, "agreement_between_methods": ["The barrier for hopping spans 0.186 eV among these 3 methods, or 36% of their mean size.", "The adsorption energy spans 1.094 eV among these 3 methods, or 41% of their mean size.", "Of the easiest hop and exchange, the easiest hop is lower in r²SCAN+rVV10, PBEsol and RPBE.", "They agree on the sign of each energy that more than one of them gives."], "second_code": "r²SCAN+rVV10 single points in VASP, on our DFT code's structures in that functional, at 600 eV and with its own PAW datasets, put the barrier for hopping in the easiest direction at 0.439 eV. That is +0.001 eV (+0%) from our DFT code's, and VASP's largest force on a free atom is 0.02 eV/Å.", "rates_per_second": {"about": "At 25, 100, 250 and 400 °C, for crossing one copy of that saddle from the site that its barrier counts from, by transition-state theory with no tunnelling or recrossing. Every method takes r²SCAN+rVV10's prefactors, which treat the adatom alone, on a held slab, as a quantum harmonic oscillator. The prefactors haven't been checked against measurements, and an error of 0.1 eV in a barrier changes a rate 49-fold at 25 °C and 5.6-fold at 400 °C.", "hopping, in the easiest direction": {"prefactor": "2.2e12, 2.2e12, 2.2e12, 2.2e12 (from vibrations of 2.9, 2.9 and 3.9 THz at the site, and 3.9 and 4.0 THz across the saddle)", "r²SCAN+rVV10": "8.5e4, 2.6e6, 1.3e8, 1.1e9", "PBEsol": "6.1e1, 8.1e3, 2.1e6, 4.6e7", "RPBE": "2.8e4, 1.1e6, 6.9e7, 6.9e8", "fastest_over_slowest": "1.4e3, 3.3e2, 62, 25"}, "exchange with a surface atom": {"prefactor": "2.2e12, 2.2e12, 2.2e12, 2.2e12 (assumed to be that for hopping in the easiest direction, so these rates may be tenfold off or more)", "r²SCAN+rVV10": "1.4e-2, 1.0e1, 1.8e4, 1.1e6", "PBEsol": "8.0e-4, 1.0e0, 3.5e3, 3.2e5", "RPBE": "4.9e0, 1.1e3, 5.0e5, 1.5e7", "fastest_over_slowest": "6.1e3, 1.1e3, 1.4e2, 48"}}, "routes_in_r²SCAN+rVV10": {"barrier for hopping, in the easiest direction": "Routes of this height span the whole plane. On the corrected potential one of them has 2 moves, of 2.9 and 2.9 Å, and advances by (-5.0, 0.0) Å.", "barrier for exchange with a surface atom": "On the corrected potential the Bi atom that is pushed out ends 4.2 Å from where the adatom was."}, "sites_and_saddles_in_r²SCAN+rVV10": {"lowest site": {"place": "an fcc hollow (above no atom of the second layer)", "nearest_neighbours_A": "3 Cu at 2.61, 3 Bi at 2.99", "height_over_the_clean_slab's_outermost_atom_A": 1.09, "most_displaced_atom_of_the_slab": "Bi, by 0.28 Å", "adatom's_Bader_charge_e": 0.42, "adatom's_Hirshfeld_moment_muB": 3.33, "cell's_moment_muB": 2.92, "change_in_the_work_function_eV": -0.13, "atoms_around_the_adatom_A": "Mo 0.00 0.00 0.00; Cu 1.28 -0.74 -2.15; Cu 0.00 1.48 -2.15; Cu -1.28 -0.74 -2.15; Bi -2.50 1.44 -0.80; Bi 0.00 -2.88 -0.80; Bi 2.50 1.44 -0.80"}, "saddle of the hop": {"energy_over_the_lowest_site_eV": 0.438, "place": "the site atop an atom", "nearest_neighbours_A": "1 Cu at 2.45, 2 Bi at 2.84", "height_over_the_clean_slab's_outermost_atom_A": 1.21, "most_displaced_atom_of_the_slab": "Bi, by 0.38 Å", "adatom's_Bader_charge_e": 0.41, "adatom's_Hirshfeld_moment_muB": 3.78, "cell's_moment_muB": 4.03, "change_in_the_work_function_eV": -0.2, "adatom's_rough_share_of_the_motion_along_the_path": 0.95, "atoms_around_the_adatom_A": "Mo 0.00 0.00 0.00; Cu 0.02 0.02 -2.45; Bi 1.36 -2.34 -0.88; Bi -1.34 2.34 -0.88; Cu -1.15 -2.13 -2.16; Cu -2.43 0.08 -2.16; Cu 2.45 -0.07 -2.16; Cu 1.16 2.16 -2.16"}, "saddle of the exchange": {"energy_over_the_lowest_site_eV": 0.839, "nearest_neighbours_A": "1 Cu at 2.45, 1 Cu at 2.46, 1 Bi at 2.71", "height_over_the_clean_slab's_outermost_atom_A": 0.64, "most_displaced_atom_of_the_slab": "Bi, by 1.76 Å, with its neighbours 1 Cu at 2.62, 1 Cu at 2.67, 1 Mo at 2.71 Å", "adatom's_Bader_charge_e": 0.43, "adatom's_Hirshfeld_moment_muB": 3.21, "cell's_moment_muB": 3.45, "change_in_the_work_function_eV": 0.09, "adatom's_rough_share_of_the_motion_along_the_path": 0.56, "atoms_around_the_adatom_A": "Mo 0.00 0.00 0.00; Cu -1.29 1.00 -1.82; Cu 1.36 0.99 -1.79; Bi 0.16 -2.67 0.44; Cu -2.20 -1.27 -1.53; Cu 2.23 -1.29 -1.48; Cu 0.04 3.08 -1.64; Cu 0.05 0.13 -3.67; Bi -2.44 2.99 -0.44; Bi 2.55 3.02 -0.48; Cu -1.20 -3.52 -1.69; Cu -3.72 0.87 -1.65; Cu 1.33 -3.58 -1.73"}, "end of the exchange": {"energy_over_the_lowest_site_eV": -1.421, "nearest_neighbours_A": "2 Cu at 2.51, 2 Cu at 2.53, 3 Cu at 2.55, 2 Cu at 2.59, 1 Bi at 2.64", "height_over_the_clean_slab's_outermost_atom_A": -0.99, "most_displaced_atom_of_the_slab": "Bi, by 1.84 Å, with its neighbours 1 Mo at 2.64, 2 Cu at 2.72 Å", "place": "in the place of the atom that it pushed out", "adatom's_Bader_charge_e": 0.47, "adatom's_Hirshfeld_moment_muB": 0.0, "change_in_the_work_function_eV": 0.24, "atoms_around_the_adatom_A": "Mo 0.00 0.00 0.00; Cu 2.51 0.02 -0.01; Cu 1.24 -2.18 -0.01; Cu 1.23 2.21 0.03; Cu -1.30 -2.17 0.03; Cu 1.25 -0.72 -2.10; Cu -1.32 -0.71 -2.06; Cu -0.04 1.50 -2.06; Cu -2.59 -0.01 0.01; Cu -1.29 2.24 0.01; Bi -1.20 0.69 2.25; Cu 2.48 1.48 -2.04; Cu -0.04 -2.89 -2.04; Cu -2.56 1.48 -2.04"}, "other site 1": {"energy_over_the_lowest_site_eV": 0.05, "place": "an hcp hollow (above an atom of the second layer)", "nearest_neighbours_A": "3 Cu at 2.64, 3 Bi at 3.00", "height_over_the_clean_slab's_outermost_atom_A": 1.12, "most_displaced_atom_of_the_slab": "Bi, by 0.28 Å", "adatom's_Bader_charge_e": 0.42, "adatom's_Hirshfeld_moment_muB": 3.45, "cell's_moment_muB": 3.19, "change_in_the_work_function_eV": -0.12, "atoms_around_the_adatom_A": "Mo 0.00 0.00 0.00; Cu 1.28 0.74 -2.18; Cu 0.00 -1.48 -2.18; Cu -1.28 0.74 -2.18; Bi -2.49 -1.44 -0.84; Bi 0.00 2.88 -0.84; Bi 2.49 -1.44 -0.84; Cu 0.00 0.00 -4.19"}, "rearranged structure": {"energy_over_the_lowest_site_eV": -1.737, "nearest_neighbours_A": "2 Cu at 2.54, 1 Cu at 2.56, 1 Cu at 2.58, 1 Cu at 2.59, 2 Cu at 2.61, 1 Cu at 2.63, 1 Bi at 2.68, 1 Bi at 2.78", "height_over_the_clean_slab's_outermost_atom_A": -0.9, "most_displaced_atom_of_the_slab": "Bi, by 3.79 Å, with its neighbours 1 Cu at 2.62, 1 Mo at 2.68, 1 Cu at 2.71 Å", "adatom's_Bader_charge_e": 0.47, "adatom's_Hirshfeld_moment_muB": 0.0, "change_in_the_work_function_eV": 0.18, "atoms_around_the_adatom_A": "Mo 0.00 0.00 0.00; Cu -1.28 -2.19 -0.08; Cu 1.27 -2.20 -0.10; Cu 1.28 2.22 -0.08; Cu -1.27 2.24 -0.10; Cu -0.01 1.46 -2.14; Cu -1.27 -0.73 -2.15; Cu 1.27 -0.73 -2.16; Cu -2.62 -0.05 -0.16; Bi -1.52 0.68 2.10; Bi 2.54 0.00 1.11; Cu 2.51 1.43 -2.12; Cu 0.00 -2.90 -2.13; Cu -2.52 1.46 -2.15"}}, "clean_surface": {"work_function_eV": {"r²SCAN+rVV10": 4.06, "PBEsol": 3.99, "RPBE": 3.81}}, "free_atom": {"moment_muB": {"r²SCAN+rVV10": 6.0, "PBEsol": 6.0, "RPBE": 6.0}}, "notes_on_the_results": {"doubts": ["The search met a structure in which the atom has gone beneath the surface, or displaced or reacted with its atoms, and which is 1.74 eV lower in r²SCAN+rVV10. So any barriers are those of a metastable adatom, and the barrier to that structure, which wasn't calculated, may be lower.", "The methods give the adatom unlike spins at its lowest site, with 3.3 μB in r²SCAN+rVV10, 1.5 μB in PBEsol and 2.3 μB in RPBE."]}, "run_times": ["r²SCAN+rVV10 relaxation of a bulk metal in our DFT code (1 atoms): 8 s on 8 vCPUs (AMD EPYC).", "r²SCAN+rVV10 relaxation of a clean slab in our DFT code (64 atoms): 312 s on 16 vCPUs (AMD EPYC).", "search for sites and paths on the learned potential PET-MAD-S v1.6.0 (65 atoms): 411 s on 8 vCPUs (AMD EPYC).", "r²SCAN+rVV10 single points that steer the search in our DFT code, 11 runs (65 atoms): 114 to 689 s each on 16 vCPUs (AMD EPYC, AMD EPYC 9755, Intel Xeon).", "search for sites and paths on the learned potential PET-OMat-S v1.0.0, corrected to the DFT points so far, 3 runs (65 atoms): 261 to 385 s each on 8 vCPUs (AMD EPYC).", "r²SCAN+rVV10 points that settle a minimum, and its search for lower states, in our DFT code, 4 runs (65 atoms): 371 to 531 s each on 16 vCPUs (AMD EPYC, Intel Xeon).", "r²SCAN+rVV10 points that settle a saddle, and its search for lower states, in our DFT code, 2 runs (65 atoms): 404 to 944 s each on 16 vCPUs (AMD EPYC, AMD EPYC 9755).", "r²SCAN+rVV10 single point of a clean slab, with the search for lower states, in our DFT code (64 atoms): 380 s on 16 vCPUs (AMD EPYC).", "r²SCAN+rVV10 states of a free atom in our DFT code (1 atoms): 25 s on 8 vCPUs (AMD EPYC).", "r²SCAN+rVV10 single points for the adatom's vibrations in our DFT code, 2 runs (65 atoms): 412 to 633 s each on 16 vCPUs (AMD EPYC 9755, Intel Xeon).", "PBEsol relaxation of a bulk metal in our DFT code (1 atoms): 7 s on 8 vCPUs (AMD EPYC).", "PBEsol relaxation of a clean slab in our DFT code, 2 runs (64 atoms): 27 to 237 s each on 16 vCPUs (AMD EPYC).", "PBEsol single point of a clean slab, with the search for lower states, in our DFT code (64 atoms): 233 s on 16 vCPUs (AMD EPYC).", "PBEsol states of a free atom in our DFT code (1 atoms): 10 s on 8 vCPUs (AMD EPYC).", "PBEsol points that settle a minimum, and its search for lower states, in our DFT code, 2 runs (65 atoms): 360 to 783 s each on 16 vCPUs (Intel Xeon).", "PBEsol points that settle a saddle, and its search for lower states, in our DFT code, 2 runs (65 atoms): 524 to 596 s each on 16 vCPUs (AMD EPYC).", "RPBE relaxation of a bulk metal in our DFT code (1 atoms): 6 s on 8 vCPUs (AMD EPYC).", "RPBE relaxation of a clean slab in our DFT code, 2 runs (64 atoms): 33 to 315 s each on 16 vCPUs (AMD EPYC).", "RPBE single point of a clean slab, with the search for lower states, in our DFT code (64 atoms): 286 s on 16 vCPUs (AMD EPYC).", "RPBE states of a free atom in our DFT code (1 atoms): 9 s on 8 vCPUs (AMD EPYC).", "RPBE points that settle a minimum, and its search for lower states, in our DFT code, 2 runs (65 atoms): 568 to 615 s each on 16 vCPUs (Intel Xeon, Intel Xeon 6975P-C).", "RPBE points that settle a saddle, and its search for lower states, in our DFT code, 2 runs (65 atoms): 395 to 726 s each on 16 vCPUs (AMD EPYC, Intel Xeon)."]}